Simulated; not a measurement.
{"formula": "NaMgPuCl6", "space_group": "P-31c", "property": "effective masses", "method": {"name": "r²SCAN+rVV10 without spin–orbit coupling or phonons, as the bare bands' conductivity masses, averaged over each edge's carriers at 300 K", "program": "The DFT code and BoltzTraP2 26.3.1"}, "notes": ["A carrier's mass is the harmonic mean over directions.", "The distance to the next band is the least at one k-point, among the states within 0.1 eV of the edge.", "The masses are averaged over magnetic domains.", "A density-of-states mass is that of one band with both spins which would hold as many carriers.", "The moments are held in their order, which a real crystal may have lost at 300 K. Another order, even of nearly the same energy, can halve or double a heavy mass.", "Values are capped at 50 mₑ. A heavier mass is only rough, and the interpolation's noise can make it far too light.", "In reality an actinide's 5f bands are much changed by spin–orbit coupling and by correlation, which are left out, so the figures for any edge that is made of them are only a rough guide.", "The remaining notes are on the crystal's structure and ground state.", "A partly filled 5f shell has several states in r²SCAN, and a calculation can end in one that is up to 0.1 eV per atom above the lowest, with another gap and another ranking of the magnetic orders.", "r²SCAN puts the filled 5f levels of plutonium too high and the empty ones too low, so the real gap may be much wider than r²SCAN's, as it was by 1.5 to 2 eV in our tests of three dioxides.", "With spin–orbit coupling a gap in r²SCAN+rVV10 is usually too narrow, so it needn't be nearer the real one than the gap without.", "r²SCAN+rVV10 can choose the wrong magnetic order, or give one to a crystal that really has none."], "caution": "Some of these results are doubtful; see the notes after them.", "structure": {"cell": {"a": 6.713, "c": 11.882}, "sites": [["Na", "2b", 0, 0, 0], ["Mg", "2c", "1/3", "2/3", 0.25], ["Pu", "2d", "2/3", "1/3", 0.25], ["Cl", "12i", 0.0254, 0.3627, 0.1293]], "relaxed_in": "r²SCAN+rVV10", "starting_structure": "a calculated one from the Alexandria database"}, "values": {"electron_mass_mₑ": "over 50", "electron_masses_by_direction_mₑ": {"in the ab plane": "over 50", "along c": "over 50"}, "electron_density_of_states_mass_mₑ": 24, "effective_density_of_conduction_states_at_300_K_per_cm3": 2.9e+21, "conduction_bottom_at": "M", "distance_to_the_next_conduction_band_of_its_spin_eV": 0.0, "distance_to_the_conduction_bottom_of_the_other_spin_eV": 1.64, "hole_mass_mₑ": "over 50", "hole_masses_by_direction_mₑ": {"in the ab plane": "over 50", "along c": "over 50"}, "hole_density_of_states_mass_mₑ": 26, "effective_density_of_valence_states_at_300_K_per_cm3": 3.3e+21, "valence_top_at": "L", "distance_to_the_next_valence_band_of_its_spin_eV": 0.0, "distance_to_the_valence_top_of_the_other_spin_eV": 2.3}, "ground_state": {"method": "r²SCAN+rVV10", "program": "dft", "energy_above_hull_meV_per_atom": 38, "magnetic_order": "ferromagnetic", "kind_of_order_is_decided_in_this_method": false}, "notes_on_the_results": {"notes": ["The conduction band comes within 0.02 eV of its bottom at L too.", "Electrons, whose edge lies at M: 160 mₑ in the ab plane and 900 along c, with a harmonic mean of 230. Their band comes within 0.02 eV of that edge at L, where the gap counts as direct. Their density-of-states mass, that of one band with both spins which would hold as many carriers as all their valleys do, is 23.9 mₑ. At the edge's own wavevector, the next band of its spin lies 0.01 eV higher. Among the states within 0.1 eV of the edge, that vertical distance falls to zero. The other spin's edge lies about 1.64 eV higher.", "Holes, whose edge lies at L: 1300 mₑ in the ab plane and 1000 along c, with a harmonic mean of 1200. Their density-of-states mass, that of one band with both spins which would hold as many carriers as all their valleys do, is 25.6 mₑ. At the edge's own wavevector, the next band of its spin lies 0.01 eV lower. Among the states within 0.1 eV of the edge, that vertical distance falls to zero. The other spin's edge lies about 2.30 eV lower.", "HSE06 puts the valence top at Γ, so the holes' masses may differ from these.", "The gap of these bands, 1.12 eV, is well under HSE06's, 3.63, so their edges may be other states than the real ones, or have other shapes.", "The interpolation failed our checks on a uniform k-mesh of 108 points, so these masses are from one of 336, with any finer points near the band edges.", "The remaining notes are on the crystal's structure and ground state.", "The ground state's moments on plutonium are the spins alone, without the orbital moments that spin–orbit coupling brings. The real moments on plutonium, and their order, may be quite different, or they may vanish.", "The magnetic order is undecided, since the lowest states are too close to rank with confidence.", "A distortion to a lower symmetry strains the crystal by up to 0.4% and shifts atoms by up to 0.01 Å, which is averaged out in the structure that is given."], "on_the_method": {"known_error": "We have no test on magnets or on bands as narrow as its electrons' and holes', whose masses depend strongly on the functional, and whose real carriers often hop as small polarons."}}, "run_times": {"this_property": ["r²SCAN+rVV10 single point with band energies, 8 runs (18 atoms, 108 k-points, spin-polarised): from 1.8 min (bands at 102 k-points) to 5.8 min (bands at 320 k-points) on 16 vCPUs (Intel Xeon), summing to 27 min.", "BoltzTraP2, band interpolation and Boltzmann transport, 2 runs (18 atoms, 10 bands): 4 s (34 irreducible k-points) and 4 s (107 irreducible k-points) on 4 vCPUs (AMD EPYC).", "Together these used 7.1 vCPU-hours."]}}